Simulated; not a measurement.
{"formula": "Ag3AsSe3", "space_group": "R3c", "property": "surface energy and band edges", "of": {"face": "(1 1 -2 0)", "termination": "Se, with half a plane of As at 0.14 Å and Ag at 1.38 Å beneath it as cut"}, "method": {"name": "r²SCAN on a slab, with HSE06 for the band edges that are marked so", "program": "dft", "known_error": "In our tests on ten faces, ionisation energies were on average 0.4 eV off in HSE06 and 0.8 in r²SCAN, and up to 1.1 and 1.7 too low (MgO), and seven faces' affinities 0.3 and 0.4 eV off on average, and up to 0.9 and 1.2; the surface energy is untested."}, "notes": ["The band edges are the crystal's own, and leave out the face's states in the gap.", "The cut isn't flat, but goes round some atoms.", "The slab is bare and stoichiometric. A learned potential (PET-OMat) chose its cut and starting positions, from which r²SCAN relaxed it, with its middle held. A reconstruction may have been missed.", "The remaining notes are on the crystal's structure and ground state.", "A real form can lie above another if it is made at high pressure or temperature. DFT can also misrank two forms, as r²SCAN puts rutile above anatase, and hcp Co above bcc.", "r²SCAN puts Cu's and Ag's filled d levels too high, so such a compound's gap is typically 0.6 to 1.1 eV too narrow, and can close."], "caution": "Some of these results are doubtful; see the notes after them.", "values": {"surface_energy_J_per_m2": 0.29, "ionisation_energy_eV": 4.9, "electron_affinity_eV": 3.87, "ionisation_energy_hse06_eV": 5.09, "electron_affinity_hse06_eV": 3.63, "gap_at_face_eV": 0.05, "empty_surface_states_below_conduction_bottom_eV": 0.97, "tensile_surface_stress_averaged_over_directions_N_per_m": 0.4, "outer_atoms_move_out_from_slab_middle_A": {"Se": -0.41}}, "structure": {"cell": {"a": 11.389, "c": 8.957}, "sites": [["Ag", "18b", 0.0306, 0.4071, 0], ["As", "6a", 0, 0, 0.1219], ["Se", "18b", 0.2132, 0.4517, 0.6569]], "relaxed_in": "r²SCAN", "starting_structure": "a measured one from the Crystallography Open Database", "slab": {"atoms": 42, "thickness_A": 17.1, "surface_cell": {"a": 7.22, "b": 8.88, "gamma": 113.3}}}, "ground_state": {"method": "r²SCAN", "program": "dft", "energy_above_hull_meV_per_atom": 18, "magnetic_order": "none"}, "notes_on_the_results": {"notes": ["Relaxing forms new Ag–Se bonds of 2.59 Å in place of severed ones.", "It moves Ag atoms by up to 1.8 Å, so the values are of a face that has rearranged, and may no longer end as it was cut.", "The surface energy isn't converged with thickness: a thinner slab gives 0.34 J/m².", "The cut breaks 3.4 Ag–Se (2.84 Å) and 3.4 As–Se (2.43 Å) bonds per nm², besides 3.4 Ag–Se (3.43 Å) contacts, for the two new faces together.", "Another cut of this face gives 0.28 J/m².", "The remaining notes are on the crystal's structure and ground state.", "The crystal lies 18 meV per atom above another structure of this formula, in space group Pnma."]}, "run_times": {"this_property": ["The learned potential PET-OMat, first guess at the structure, which DFT may not use (14 atoms): 10 s on 4 vCPUs (AMD EPYC).", "The learned potential PET-OMat, screening and relaxations of candidate slabs, 5 runs (at most 128 atoms): from 1.9 min (1 face) to 11 min (12 faces) on 16 vCPUs, summing to 21 min.", "r²SCAN single point, 8 runs (cell with vacuum): from 24 s (28 atoms, 16 k-points) to 88 s (84 atoms, 6 k-points) on 16 vCPUs (Intel Xeon), summing to 7.4 min.", "r²SCAN single point, 7 runs: from 25 s (14 atoms, 36 k-points) to 82 s (14 atoms, 96 k-points) on 4 vCPUs (Intel Xeon), summing to 5.5 min.", "r²SCAN single point, 2 runs (14 atoms): 11 s (36 k-points) and 39 s (45 k-points) on 4 vCPUs.", "r²SCAN relaxation in a fixed cell, 4 runs (cell with vacuum): from 25 s (28 atoms, 6 k-points, 6 steps) to 4.3 min (42 atoms, 12 k-points, 12 steps) on 16 vCPUs (Intel Xeon), summing to 6.1 min.", "r²SCAN single point with band energies, 2 runs (42 atoms, bands at 20 k-points, cell with vacuum): 92 s (9 k-points) and 1.8 min (16 k-points) on 16 vCPUs (Intel Xeon).", "r²SCAN single point with band energies, 2 runs (14 atoms, bands at 1 k-point): 15 s (3×3×3 k-mesh) and 22 s (54 k-points) on 4 vCPUs (Intel Xeon).", "HSE06 single point with band energies (14 atoms, 54 k-points, bands at 4 k-points): 86 s on 16 vCPUs (AMD EPYC).", "HSE06 single point, 2 runs (28 atoms, cell with vacuum): 53 s (4 k-points) and 2.0 min (6 k-points) on 16 vCPUs (Intel Xeon).", "Together these used 12 vCPU-hours.", "These runs were for 7 cuts of its faces together."]}}